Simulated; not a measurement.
{"subject": "Diffusion of one Na adatom on W(100)", "series": ["Adatoms on W(100), in which the adatom changes", "Na adatoms on metals' bcc (100) faces, in which the substrate's metal changes"], "substrate": "The cell has W₉₆ and one adatom, in 12.65 × 12.65 Å at 90°, and is 23.4 Å high. It was cut from the bcc crystal (a = 3.162 Å in r²SCAN+rVV10), and its lowest 32 atoms are held. The clean slab was relaxed in each semilocal method, also from one random shake, after which it distorted by up to 0.27 Å in r²SCAN+rVV10 (which lowers the cell by 1.60 eV). Each method keeps its own lowest structure, and the others' began from r²SCAN+rVV10's. No other reconstruction was tried, whatever the real face does.", "method": {"r²SCAN+rVV10": "Plane-wave PAW in the DFT code, with a cutoff of 450 eV (the middle of a smooth one), 3 × 3 k-points centred on Γ, Gaussian smearing of 0.15 eV extrapolated to zero, and a dipole correction. Sites and saddles were run without spin, unless a test of each found a lower magnetic state. Each site and saddle is converged to 0.03 eV/Å on DFT's own forces, and each saddle's DFT curvature along its path is negative or nearly zero, unless a doubt says otherwise. Forces had an SCF tolerance of 1e-6 eV an atom, which is looser than the default. Each energy had the default, and the program's search for lower electronic states. In a magnetic slab that search keeps the order of the slab's moments.", "PBEsol": "Converged in the same way at its own lattice constant (-0.2%), with a cutoff of 420 eV. Its points began at r²SCAN+rVV10's, and it had no search of its own for other sites or paths.", "RPBE": "Converged in the same way at its own lattice constant (+1.1%), with a cutoff of 420 eV. Its points began at r²SCAN+rVV10's, and it had no search of its own for other sites or paths.", "search": "The learned potential PET-MAD-S v1.6.0, corrected to this case's 21 r²SCAN+rVV10 points, proposed the structures. From 9 unlike places it found 1 site and traced 2 paths between sites, and 3 exchanges with one surface atom, of which DFT followed the lowest if it came within about 0.6 eV of the hops. Every energy here is DFT's, but which sites a saddle joins, and the stability of each point in other directions, rest on that corrected potential. An exchange that DFT didn't follow can still end far below the adatom's lowest site.", "left_out": "The energies have no zero-point or thermal part, and no spin–orbit coupling. The cell is neutral, and the surface has no defects but those named."}, "known_errors": ["Against 87 measured barriers on flat faces, mostly of metals, r²SCAN+rVV10's median error is 26% (0.08 eV), more often too high than too low, which misses our mark of 20%. Between cases that share an adatom or a substrate and differ by over 0.1 eV, it has the right order in 169 of 186 pairs, with a mean error of 47% of the mean difference. The measurements have errors too, and those of different laboratories sometimes differ severalfold. On the 67 that all three have, the median errors are 25% in r²SCAN+rVV10, 26% in PBEsol and 19% in RPBE.", "Against 26 measured adsorption energies of metal atoms, nearly all on metals, r²SCAN+rVV10's median error is 26% (0.53 eV; always guessing the measured median gives 15%), and it binds too strongly in 21. That misses our mark of 10%.", "A harder search from other starts, begun on another potential, was made for 24 random cases of this sort. It changed none of 31 barriers by over 0.03 eV, and 2 more had a value in only one of the searches. Rearranged structures are only met by chance, and it met one over 0.1 eV below the usual search's lowest in 1 of those cases. In one its lowest site was 1.6 eV (20%) higher.", "In 15 random cases on flat metals, two more layers with a finer k-mesh and more vacuum changed barriers by a mean of 0.01 eV (2% of their mean size) and at most 0.03 eV, and adsorption energies by a mean of 0.04 eV (1% or less of their mean size) and at most 0.14 eV. In 1 case the larger cell gave no barrier. In one more the two cells' lowest sites were unlike structures, 2.8 eV apart.", "In 11 random cases on flat metals, a wider cell changed barriers by a mean of 0.01 eV (3% of their mean size) and at most 0.07 eV, and adsorption energies by a mean of 0.04 eV (1% of their mean size) and at most 0.11 eV. In one more the two cells' lowest sites were unlike structures, 1.1 eV apart."], "meanings": "An adsorption energy is from the clean slab and the free atom, and is negative where the atom binds. A barrier for hopping is the highest saddle on the lowest route that was found from the adatom's lowest site to a copy of it, less that site's energy. A structure counts as rearranged, and not as a site, if an atom of the slab has left its place, or if the adatom lies over 2 Å below where it would touch the slab from above (by covalent radii).", "doubts": ["Some of these results are doubtful; see the notes after them."], "energies_eV": {"barrier for hopping, in the easiest direction": {"r²SCAN+rVV10": 0.122, "PBEsol": 0.142, "RPBE": 0.136}, "barrier for hopping, in any other direction": {"PBEsol": 0.166, "RPBE": 0.145}, "adsorption energy": {"r²SCAN+rVV10": -2.225, "PBEsol": -2.148, "RPBE": -1.85}}, "not_found": ["The barrier for hopping in any other direction isn't given in r²SCAN+rVV10, as the slab is magnetic at the site, but not at that saddle."], "agreement_between_methods": ["The barrier for hopping spans 0.020 eV among these 3 methods, or 15% of their mean size.", "The adsorption energy spans 0.375 eV among these 3 methods, or 18% of their mean size.", "They agree on the sign of each energy that more than one of them gives."], "rates_per_second": {"about": "At 25, 100, 250 and 400 °C, for crossing one copy of that saddle from the site that its barrier counts from, by transition-state theory with no tunnelling or recrossing. Every method takes r²SCAN+rVV10's prefactors, which treat the adatom alone, on a held slab, as a quantum harmonic oscillator. The prefactors haven't been checked against measurements, and an error of 0.1 eV in a barrier changes a rate 49-fold at 25 °C and 5.6-fold at 400 °C.", "hopping, in the easiest direction": {"prefactor": "1.8e12, 1.8e12, 1.8e12, 1.8e12 (from vibrations of 2.0, 2.1 and 4.2 THz at the site, and 2.3 and 4.3 THz across the saddle)", "note": "The barrier is under 3 kT from 250 °C in r²SCAN+rVV10, and from 400 °C in PBEsol and RPBE. The motion is then no longer by separate hops, and the rate is only a scale.", "r²SCAN+rVV10": "1.6e10, 4.1e10, 1.2e11, 2.2e11", "PBEsol": "7.3e9, 2.2e10, 7.8e10, 1.6e11", "RPBE": "9.2e9, 2.7e10, 8.9e10, 1.8e11", "fastest_over_slowest": "2.2, 1.9, 1.6, 1.4"}, "hopping, in any other direction": {"prefactor": "2.1e12, 2.1e12, 2.1e12, 2.1e12 (from vibrations of 2.0, 2.1 and 4.2 THz at the site, and 1.8 and 4.9 THz across the saddle)", "note": "The barrier is under 3 kT from 400 °C in PBEsol and RPBE. The motion is then no longer by separate hops, and the rate is only a scale.", "PBEsol": "3.2e9, 1.2e10, 5.2e10, 1.2e11", "RPBE": "7.3e9, 2.3e10, 8.3e10, 1.7e11", "fastest_over_slowest": "2.3, 1.9, 1.6, 1.4"}}, "routes_in_r²SCAN+rVV10": {"barrier for hopping, in the easiest direction": "On the corrected potential the route has 2 moves, of 2.9 and 2.9 Å, and advances by (3.2, 3.2) Å."}, "sites_and_saddles_in_r²SCAN+rVV10": {"lowest site": {"place": "a fourfold hollow", "nearest_neighbours_A": "1 W at 3.31, 1 W at 3.39, 1 W at 3.43, 1 W at 3.44", "height_over_the_clean_slab's_outermost_atom_A": 2.56, "most_displaced_atom_of_the_slab": "W, by 0.04 Å", "adatom's_Bader_charge_e": 0.78, "adatom's_Hirshfeld_moment_muB": 0.0, "cell's_moment_muB": 13.62, "change_in_the_work_function_eV": -0.59, "atoms_around_the_adatom_A": "Na 0.00 0.00 0.00; W 1.53 -1.49 -2.53; W -1.21 -1.88 -2.55; W 1.92 1.25 -2.55; W -1.61 1.65 -2.56; W 0.14 -0.09 -4.06"}, "saddle of the hop in the easiest direction": {"energy_over_the_lowest_site_eV": 0.122, "place": "a bridge", "nearest_neighbours_A": "2 W at 3.21", "height_over_the_clean_slab's_outermost_atom_A": 2.66, "most_displaced_atom_of_the_slab": "W, by 0.07 Å", "adatom's_Bader_charge_e": 0.79, "adatom's_Hirshfeld_moment_muB": 0.01, "cell's_moment_muB": 13.68, "change_in_the_work_function_eV": -0.64, "adatom's_rough_share_of_the_motion_along_the_path": 1.0, "atoms_around_the_adatom_A": "Na 0.00 0.00 0.00; W 1.77 -0.19 -2.67; W -1.78 0.19 -2.67; W 1.38 -2.91 -2.63; W -1.39 2.91 -2.63; W 0.02 1.55 -4.16; W -0.03 -1.55 -4.16; W 1.37 3.32 -2.65; W -1.39 -3.32 -2.65"}, "saddle of the hop in another direction, whose barrier isn't given": {"energy_over_the_lowest_site_eV": 0.128, "place": "a bridge", "nearest_neighbours_A": "1 W at 3.20, 1 W at 3.21", "height_over_the_clean_slab's_outermost_atom_A": 2.91, "most_displaced_atom_of_the_slab": "W, by 0.05 Å", "adatom's_Bader_charge_e": 0.77, "adatom's_Hirshfeld_moment_muB": 0.0, "change_in_the_work_function_eV": -0.8, "adatom's_rough_share_of_the_motion_along_the_path": 1.0, "atoms_around_the_adatom_A": "Na 0.00 0.00 0.00; W -0.19 -1.35 -2.90; W 0.16 1.36 -2.90; W 2.91 1.76 -2.89; W -2.94 -1.75 -2.89; W 1.60 -0.02 -4.41; W -1.62 0.03 -4.41"}}, "clean_surface": {"work_function_eV": {"r²SCAN+rVV10": 4.43, "PBEsol": 4.42, "RPBE": 4.17}, "top_layer's_d_band_centre_from_the_Fermi_level_eV": {"r²SCAN+rVV10": {"W": 0.11}}, "largest_Hirshfeld_moment_of_an_atom_muB": {"r²SCAN+rVV10": 0.47, "PBEsol": 0.0, "RPBE": 0.0}}, "free_atom": {"moment_muB": {"r²SCAN+rVV10": 1.0, "PBEsol": 1.0, "RPBE": 1.0}}, "notes_on_the_results": {"doubts": ["For the saddle of the hop in another direction, the program warned in r²SCAN+rVV10 that a lower magnetic state may exist.", "For the clean slab, the program warned in r²SCAN+rVV10 that a lower electronic state was seen but not reached.", "The clean slab is magnetic in r²SCAN+rVV10 (up to 0.47 μB on an atom), but not in PBEsol and RPBE. That magnetism may be an error of the functional, which its values then carry."]}, "run_times": ["r²SCAN+rVV10 relaxation of a bulk metal in the DFT code (1 atoms): 9 s on 8 vCPUs (AMD EPYC).", "r²SCAN+rVV10 relaxation of a clean slab (96 atoms): 1,709 s on 16 vCPUs (AMD EPYC).", "search for sites and paths on the learned potential PET-MAD-S v1.6.0 (97 atoms): 486 s on 8 vCPUs (AMD EPYC).", "r²SCAN+rVV10 single points that steer the search in the DFT code, 4 runs (97 atoms): 11 to 26 s each on one H100.", "search for sites and paths on the learned potential PET-MAD-S v1.6.0, corrected to the DFT points so far, 3 runs (97 atoms): 104 to 393 s each on 8 vCPUs (AMD EPYC, Intel Xeon).", "r²SCAN+rVV10 points that settle a minimum, and its search for lower states, in the DFT code (97 atoms): 407 s on one H100.", "r²SCAN+rVV10 points that settle a saddle, and its search for lower states, in the DFT code, 2 runs (97 atoms): 364 to 556 s each on one H100.", "r²SCAN+rVV10 single point of a clean slab, with the search for lower states, in the DFT code (96 atoms): 4,902 s on 16 vCPUs (AMD EPYC).", "r²SCAN+rVV10 states of a free atom in the DFT code (1 atoms): 26 s on 8 vCPUs (AMD EPYC).", "r²SCAN+rVV10 single points for the adatom's vibrations in the DFT code, 3 runs (97 atoms): 30 to 62 s each on one H100.", "PBEsol relaxation of a bulk metal in the DFT code (1 atoms): 8 s on 8 vCPUs (AMD EPYC).", "PBEsol relaxation of a clean slab, 2 runs (96 atoms): 51 to 537 s each on 16 vCPUs (AMD EPYC).", "PBEsol single point of a clean slab, with the search for lower states, in the DFT code (96 atoms): 509 s on 16 vCPUs (AMD EPYC).", "PBEsol states of a free atom in the DFT code (1 atoms): 9 s on 8 vCPUs (AMD EPYC).", "PBEsol points that settle a minimum, and its search for lower states, in the DFT code (97 atoms): 53 s on one H100.", "PBEsol points that settle a saddle, and its search for lower states, in the DFT code, 2 runs (97 atoms): 46 to 55 s each on one H100.", "RPBE relaxation of a bulk metal in the DFT code (1 atoms): 7 s on 8 vCPUs (AMD EPYC).", "RPBE relaxation of a clean slab, 2 runs (96 atoms): 40 to 506 s each on 16 vCPUs (AMD EPYC).", "RPBE single point of a clean slab, with the search for lower states, in the DFT code (96 atoms): 444 s on 16 vCPUs (AMD EPYC).", "RPBE states of a free atom in the DFT code (1 atoms): 10 s on 8 vCPUs (AMD EPYC).", "RPBE points that settle a minimum, and its search for lower states, in the DFT code (97 atoms): 48 s on one H100.", "RPBE points that settle a saddle, and its search for lower states, in the DFT code, 2 runs (97 atoms): 41 s each on one H100."]}